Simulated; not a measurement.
{"material": "PdBi₂ on Ge(111)", "family": "metallic compounds on silicon and germanium", "design": {"semiconductor": "Ge", "face": "(111)", "contact": "PdBi2"}, "name": "PdBi₂ on Ge(111)", "semiconductor": "Ge", "semiconductor_face": "(111)", "contact": "PdBi2", "contact_structure": "relaxed from COD 9012855", "contact_space_group": "C2/m", "spin": "none, so any magnetic order is left out", "terminating_element": null, "segregated_element": null, "method": "Periodic cells of alternating semiconductor and contact, each with two interfaces and its own orientation of the contact, which takes the strain. The learned potential PET-MAD chose each cell's endings and arrangement. Our DFT code then relaxed all but the semiconductor's middle in r²SCAN (PAW, 480 eV). A barrier joins r²SCAN's Fermi level to the bulk's HSE06 band edges through the electrostatic potential in that middle, with spin–orbit coupling in the valence edge. It and the interface energy are means of the cell's two interfaces. The interface energy is against the bulk semiconductor and the strained contact, whose strain energy is the learned potential's, at the chemical potentials given, which are in the middle of any range that is left free, and against the pure element for any added atoms. That with no reservoir has each cell at the potentials that favour it least, of those that the two crystals allow. A relaxation has settled once its forces are under 0.12 eV/Å and the next step promises under 0.03 eV, or once they are under 0.35 eV/Å and two steps have gained under 0.03 eV.", "check_against_measurements": {"summary": "This method failed its comparison with measurements on such contacts. Against published barriers of 12 compound contacts on Si and Ge, half of them sputtered nitrides and most with one reading, it was 0.30 eV off (root mean square). The difference between two contacts was 0.36 eV off, which is worse than the 0.26 eV of predicting none, and had the right sign in only 7 of 18 pairs that differ by 0.2 eV or more. Three of the nitrides, including the worst miss, had an amorphous layer at the interface, which the calculation lacks, but it fails without them too. SiGe and interface energies are unchecked. So these values are this method's, and aren't known to be a real contact's.", "properties": {}}, "known_limit": "In the comparison with measurements, six of the seven contacts on Ge whose electron barriers were calculated under 0.35 eV measure 0.49 to 0.60 eV. So a low calculated electron barrier on Ge, or a high one for holes, is probably not a real contact's.", "notes": ["every interface is clean and at 0 K; the search lets the outer 3 to 4 Å of each crystal mix, which for a reactive metal can take up most or all of the contact, as that may be only 11 Å thick", "the search is short and can miss the lowest arrangement, and the barriers have no image lowering or band bending", "the k-mesh is shifted to leave out the zone's centre, so states at a band's very edge aren't sampled; a negative barrier means that the Fermi level lies in the band, and its size is rough", "VASP supplied the band edges' small steps from the k-mesh to the true extrema, and the spin–orbit shift"], "caution": "Some of these results are doubtful; see the notes after them.", "electron_barrier_eV": 0.64, "hole_barrier_eV": 0.02, "hse06_band_gap_eV": 0.65, "interface_energy_J_per_m2": 0.52, "interface_energy_with_no_reservoir_J_per_m2": 0.64, "values_are": "means over the cells", "cells_without_a_result": 0, "barrier_standard_error_eV": 0.07, "barrier_standard_error_is": "from the 0.14 eV by which such a contact's cells usually scatter", "chemical_potentials_against_the_elements_eV": {"Ge": 0.0, "Pd": -0.3, "Bi": -0.15}, "cells": [{"contact_face": "(100)", "contact_strains_percent": [2.5, -3.2], "area_angstrom2": 97.6, "formula": "Bi32Ge105Pd25", "electron_barrier_eV": 0.6, "hole_barrier_eV": 0.06, "interface_energy_J_per_m2": 0.47, "rough_electron_barriers_at_the_semiconductors_upper_and_lower_faces_from_the_field_in_its_middle_eV": [0.68, 0.51], "k_mesh": [4, 2, 1], "largest_force_eV_per_angstrom": 0.052, "relaxation_settled": true, "thickest_mixed_layer_angstrom": 0.5, "contact_atoms": 57, "contact_atoms_over_3.6_angstrom_from_the_semiconductors": 31, "structure_from_the_learned_potential": {"lattice_angstrom": [[0.0, 6.951, 0.0], [-14.047, -3.476, 0.0], [-3.147, -3.334, 38.86]], "species": ["Bi", "Bi", "Bi", "Bi", "Bi", "Bi", "Bi", "Bi", "Pd", "Pd", "Pd", "Pd", "Pd", "Pd", "Pd", "Ge", "Ge", "Ge", "Ge", "Ge", "Ge", "Ge", "Ge", "Ge", "Ge", "Ge", "Ge", "Ge", "Ge", "Ge", "Ge", "Ge", "Ge", "Ge", "Ge", "Ge", "Ge", "Ge", "Ge", "Ge", "Ge", "Ge", "Ge", "Ge", "Ge", "Ge", "Ge", "Ge", "Ge", "Ge", "Ge", "Ge", "Ge", "Ge", "Ge", "Ge", "Ge", "Ge", "Ge", "Ge", "Ge", "Ge", "Ge", "Ge", "Ge", "Ge", "Ge", "Ge", "Ge", "Ge", "Ge", "Ge", "Ge", "Ge", "Ge", "Ge", "Ge", "Ge", "Ge", "Ge", "Ge", "Ge", "Ge", "Ge", "Ge", "Ge", "Ge", "Ge", "Ge", "Ge", "Ge", "Ge", "Ge", "Ge", "Ge", "Ge", "Ge", "Ge", "Ge", "Ge", "Ge", "Ge", "Ge", "Ge", "Ge", "Ge", "Ge", "Ge", "Ge", "Ge", "Ge", "Ge", "Ge", "Pd", "Ge", "Ge", "Ge", "Ge", "Ge", "Ge", "Ge", "Pd", "Pd", "Pd", "Pd", "Pd", "Pd", "Pd", "Pd", "Bi", "Bi", "Bi", "Bi", "Bi", "Bi", "Bi", "Pd", "Bi", "Bi", "Bi", "Bi", "Bi", "Bi", "Bi", "Bi", "Bi", "Pd", "Pd", "Pd", "Pd", "Pd", "Pd", "Pd", "Pd", "Bi", "Bi", "Bi", "Bi", "Bi", "Bi", "Bi", "Bi"], "cartesian_positions_angstrom": [[-5.921, 3.467, -16.29], [-9.389, 0.861, -15.978], [-12.895, -1.976, -15.869], [-9.344, 4.408, -15.0], [-5.836, -0.358, -14.774], [-12.758, 1.934, -14.674], [-2.402, 5.296, -14.676], [-3.014, 1.967, -14.61], [-7.437, 2.254, -14.409], [-0.449, 3.231, -14.448], [-11.234, -0.524, -14.204], [-0.66, 0.492, -13.809], [-4.96, 3.998, -13.757], [-8.38, -0.304, -13.646], [-10.14, 2.118, -13.571], [-0.022, 2.416, -12.107], [-8.004, 2.227, -12.0], [-6.024, -1.092, -12.019], [-10.058, -1.162, -11.952], [-2.039, 5.837, -11.949], [-3.891, 2.373, -11.938], [-12.07, 2.277, -11.88], [-6.009, 3.489, -11.248], [-0.004, 0.084, -11.16], [-9.998, 3.466, -11.162], [-12.067, -0.035, -11.09], [-4.027, 0.054, -11.091], [-1.94, 3.535, -11.025], [-8.035, -0.011, -10.994], [-5.999, 3.485, -8.706], [-10.032, 3.448, -8.658], [-0.005, 0.019, -8.653], [-12.054, -0.028, -8.616], [-4.011, 0.019, -8.625], [-1.991, 3.498, -8.581], [-8.013, -0.025, -8.542], [-8.014, 4.59, -7.792], [-4.017, 4.648, -7.794], [-6.006, 1.183, -7.789], [-12.035, -2.338, -7.789], [-10.045, 1.14, -7.789], [-14.034, 1.178, -7.783], [-2.003, 1.172, -7.785], [-8.027, 4.634, -5.325], [-4.013, 4.634, -5.325], [-6.02, 1.158, -5.325], [0.0, 4.634, -5.325], [-2.007, 1.158, -5.325], [-10.033, 1.158, -5.325], [-12.04, -2.317, -5.325], [-6.02, -1.158, -4.506], [-2.007, 5.793, -4.506], [-4.013, 2.317, -4.506], [-12.04, 2.317, -4.506], [0.0, 2.317, -4.506], [-8.027, 2.317, -4.506], [-10.033, -1.158, -4.506], [-6.02, -1.158, -2.048], [-2.007, 5.793, -2.048], [-4.013, 2.317, -2.048], [-12.04, 2.317, -2.048], [0.0, 2.317, -2.048], [-8.027, 2.317, -2.048], [-10.033, -1.158, -2.048], [-4.013, 0.0, -1.229], [0.0, 6.951, -1.229], [-2.007, 3.476, -1.229], [-10.033, 3.476, -1.229], [-12.04, 0.0, -1.229], [-6.02, 3.476, -1.229], [-8.027, 0.0, -1.229], [-4.013, 0.0, 1.229], [0.0, 6.951, 1.229], [-2.007, 3.476, 1.229], [-10.033, 3.476, 1.229], [-12.04, 0.0, 1.229], [-6.02, 3.476, 1.229], [-8.027, 0.0, 1.229], [-2.007, 1.158, 2.048], [-12.04, -2.317, 2.048], [0.0, 4.634, 2.048], [-8.027, 4.634, 2.048], [-10.033, 1.158, 2.048], [-4.013, 4.634, 2.048], [-6.02, 1.158, 2.048], [-2.007, 1.158, 4.506], [-12.04, -2.317, 4.506], [0.0, 4.634, 4.506], [-8.027, 4.634, 4.506], [-10.033, 1.158, 4.506], [-4.013, 4.634, 4.506], [-6.02, 1.158, 4.506], [0.0, 2.317, 5.325], [-10.033, -1.158, 5.325], [-12.04, 2.317, 5.325], [-6.02, -1.158, 5.325], [-8.027, 2.317, 5.325], [-2.007, 5.793, 5.325], [-4.013, 2.317, 5.325], [-4.016, 2.333, 7.73], [-10.024, -1.142, 7.771], [-12.084, 2.266, 7.779], [-6.007, -1.124, 7.798], [-7.993, 2.269, 7.814], [-2.026, 5.843, 7.836], [-0.015, 2.328, 7.856], [-10.046, 3.45, 8.425], [-5.99, 3.5, 8.592], [-2.059, 3.504, 8.629], [-4.032, 0.074, 8.682], [-8.023, -0.048, 8.706], [-14.025, 3.477, 8.712], [-12.022, -0.039, 8.719], [-12.698, -1.927, 10.738], [-10.301, 3.586, 10.82], [-5.285, 3.435, 10.969], [-2.588, 3.279, 11.049], [-4.184, 0.577, 11.164], [-7.911, -0.484, 11.201], [-0.288, 6.52, 11.205], [-11.814, 0.394, 11.239], [-7.923, 3.955, 11.696], [-9.481, 1.436, 11.874], [-6.402, 1.424, 11.978], [-0.28, 4.094, 11.997], [-10.2, -1.284, 12.11], [-5.591, -1.312, 12.135], [-1.923, 1.198, 12.198], [-12.106, 2.62, 12.246], [-2.737, 5.482, 13.081], [-13.346, -1.738, 13.471], [-9.759, 3.44, 13.926], [-6.252, 3.538, 13.95], [-9.348, 0.076, 14.355], [-6.235, -0.041, 14.581], [-3.444, 1.877, 14.557], [-1.272, 3.49, 14.685], [-13.28, 1.876, 14.709], [-11.671, -0.207, 16.601], [-8.024, 2.396, 16.728], [-1.119, 0.64, 16.629], [-4.519, 4.996, 16.768], [-11.481, 3.249, 17.411], [-7.94, -1.156, 17.656], [-1.117, 4.018, 17.483], [-4.444, 1.442, 17.686], [-9.774, 0.922, 18.463], [-6.137, 3.522, 18.538], [-13.29, -1.745, 18.46], [-2.704, 6.109, 18.634], [-12.679, 1.137, 18.923], [-9.129, 3.655, 19.068], [-2.081, 1.925, 19.164], [-5.581, -0.712, 19.213], [-10.874, -1.236, 19.911], [-7.322, 1.394, 20.02], [-0.334, 6.604, 20.091], [-3.819, 3.967, 20.206], [-10.864, 2.213, 20.852], [-7.228, 4.682, 20.961], [-0.114, 3.117, 20.868], [-3.719, 0.437, 21.088]]}, "structure_relaxed_in_r2scan": {"lattice_angstrom": [[0.0, 6.951, 0.0], [-14.047, -3.476, 0.0], [-3.323, -3.363, 38.983]], "species": ["Bi", "Bi", "Bi", "Bi", "Bi", "Bi", "Bi", "Bi", "Pd", "Pd", "Pd", "Pd", "Pd", "Pd", "Pd", "Ge", "Ge", "Ge", "Ge", "Ge", "Ge", "Ge", "Ge", "Ge", "Ge", "Ge", "Ge", "Ge", "Ge", "Ge", "Ge", "Ge", "Ge", "Ge", "Ge", "Ge", "Ge", "Ge", "Ge", "Ge", "Ge", "Ge", "Ge", "Ge", "Ge", "Ge", "Ge", "Ge", "Ge", "Ge", "Ge", "Ge", "Ge", "Ge", "Ge", "Ge", "Ge", "Ge", "Ge", "Ge", "Ge", "Ge", "Ge", "Ge", "Ge", "Ge", "Ge", "Ge", "Ge", "Ge", "Ge", "Ge", "Ge", "Ge", "Ge", "Ge", "Ge", "Ge", "Ge", "Ge", "Ge", "Ge", "Ge", "Ge", "Ge", "Ge", "Ge", "Ge", "Ge", "Ge", "Ge", "Ge", "Ge", "Ge", "Ge", "Ge", "Ge", "Ge", "Ge", "Ge", "Ge", "Ge", "Ge", "Ge", "Ge", "Ge", "Ge", "Ge", "Ge", "Ge", "Ge", "Ge", "Ge", "Pd", "Ge", "Ge", "Ge", "Ge", "Ge", "Ge", "Ge", "Pd", "Pd", "Pd", "Pd", "Pd", "Pd", "Pd", "Pd", "Bi", "Bi", "Bi", "Bi", "Bi", "Bi", "Bi", "Pd", "Bi", "Bi", "Bi", "Bi", "Bi", "Bi", "Bi", "Bi", "Bi", "Pd", "Pd", "Pd", "Pd", "Pd", "Pd", "Pd", "Pd", "Bi", "Bi", "Bi", "Bi", "Bi", "Bi", "Bi", "Bi"], "cartesian_positions_angstrom": [[-5.787, 3.347, -16.246], [-9.258, 0.876, -15.959], [-12.868, -1.965, -15.753], [-9.186, 4.42, -15.016], [-5.79, -0.438, -14.778], [-12.667, 1.896, -14.754], [-2.399, 5.359, -14.61], [-2.918, 2.006, -14.524], [-7.408, 2.293, -14.325], [-0.421, 3.283, -14.377], [-11.048, -0.551, -14.21], [-0.518, 0.49, -13.753], [-5.042, 3.973, -13.674], [-8.275, -0.32, -13.555], [-10.108, 2.139, -13.575], [-0.092, 2.418, -12.021], [-8.058, 2.287, -11.915], [-6.073, -1.071, -11.965], [-10.102, -1.114, -11.915], [-2.089, 5.808, -11.884], [-3.936, 2.363, -11.899], [-12.118, 2.308, -11.918], [-6.049, 3.509, -11.186], [-0.051, 0.073, -11.123], [-10.066, 3.511, -11.142], [-12.124, -0.003, -11.091], [-4.067, 0.052, -11.067], [-2.004, 3.516, -10.976], [-8.098, 0.034, -10.957], [-6.006, 3.491, -8.663], [-10.058, 3.458, -8.645], [-0.022, 0.02, -8.625], [-12.068, -0.016, -8.617], [-4.029, 0.022, -8.608], [-2.006, 3.494, -8.548], [-8.031, -0.023, -8.514], [-8.035, 4.587, -7.798], [-4.021, 4.65, -7.786], [-6.019, 1.178, -7.789], [-12.052, -2.328, -7.794], [-10.064, 1.145, -7.795], [-14.045, 1.173, -7.78], [-2.02, 1.164, -7.779], [-8.027, 4.634, -5.325], [-4.013, 4.634, -5.325], [-6.02, 1.158, -5.325], [0.0, 4.634, -5.325], [-2.007, 1.158, -5.325], [-10.033, 1.158, -5.325], [-12.04, -2.317, -5.325], [-6.02, -1.158, -4.506], [-2.007, 5.793, -4.506], [-4.013, 2.317, -4.506], [-12.04, 2.317, -4.506], [0.0, 2.317, -4.506], [-8.027, 2.317, -4.506], [-10.033, -1.158, -4.506], [-6.02, -1.158, -2.048], [-2.007, 5.793, -2.048], [-4.013, 2.317, -2.048], [-12.04, 2.317, -2.048], [0.0, 2.317, -2.048], [-8.027, 2.317, -2.048], [-10.033, -1.158, -2.048], [-4.013, 0.0, -1.229], [0.0, 6.951, -1.229], [-2.007, 3.476, -1.229], [-10.033, 3.476, -1.229], [-12.04, 0.0, -1.229], [-6.02, 3.476, -1.229], [-8.027, 0.0, -1.229], [-4.013, 0.0, 1.229], [0.0, 6.951, 1.229], [-2.007, 3.476, 1.229], [-10.033, 3.476, 1.229], [-12.04, 0.0, 1.229], [-6.02, 3.476, 1.229], [-8.027, 0.0, 1.229], [-2.007, 1.158, 2.048], [-12.04, -2.317, 2.048], [0.0, 4.634, 2.048], [-8.027, 4.634, 2.048], [-10.033, 1.158, 2.048], [-4.013, 4.634, 2.048], [-6.02, 1.158, 2.048], [-2.007, 1.158, 4.506], [-12.04, -2.317, 4.506], [0.0, 4.634, 4.506], [-8.027, 4.634, 4.506], [-10.033, 1.158, 4.506], [-4.013, 4.634, 4.506], [-6.02, 1.158, 4.506], [0.0, 2.317, 5.325], [-10.033, -1.158, 5.325], [-12.04, 2.317, 5.325], [-6.02, -1.158, 5.325], [-8.027, 2.317, 5.325], [-2.007, 5.793, 5.325], [-4.013, 2.317, 5.325], [-4.012, 2.323, 7.718], [-10.032, -1.144, 7.773], [-12.072, 2.274, 7.768], [-5.996, -1.134, 7.792], [-7.988, 2.257, 7.808], [-2.024, 5.841, 7.829], [-0.014, 2.328, 7.845], [-10.028, 3.439, 8.415], [-5.995, 3.484, 8.551], [-2.056, 3.496, 8.602], [-4.026, 0.063, 8.674], [-8.018, -0.061, 8.684], [-14.014, 3.464, 8.696], [-12.022, -0.03, 8.69], [-12.62, -2.005, 10.691], [-10.316, 3.556, 10.805], [-5.285, 3.382, 10.916], [-2.624, 3.257, 10.997], [-4.177, 0.579, 11.13], [-7.893, -0.555, 11.167], [-0.277, 6.537, 11.194], [-11.839, 0.348, 11.208], [-7.888, 3.894, 11.666], [-9.459, 1.412, 11.799], [-6.44, 1.388, 11.871], [-0.318, 4.09, 11.918], [-10.151, -1.295, 12.044], [-5.568, -1.353, 12.096], [-1.934, 1.177, 12.16], [-12.096, 2.55, 12.24], [-2.705, 5.45, 13.076], [-13.432, -1.71, 13.368], [-9.706, 3.407, 13.867], [-6.14, 3.464, 13.908], [-9.346, 0.068, 14.312], [-6.203, -0.026, 14.471], [-3.212, 1.956, 14.601], [-1.163, 3.725, 14.759], [-13.178, 2.051, 14.782], [-11.694, -0.155, 16.652], [-8.108, 2.433, 16.8], [-1.162, 0.612, 16.8], [-4.65, 5.069, 16.912], [-11.535, 3.279, 17.543], [-7.938, -1.13, 17.731], [-1.095, 4.028, 17.561], [-4.459, 1.465, 17.716], [-9.782, 0.914, 18.55], [-6.207, 3.49, 18.639], [-13.349, -1.653, 18.566], [-2.768, 6.104, 18.752], [-12.642, 1.111, 19.019], [-9.082, 3.646, 19.144], [-2.118, 1.91, 19.232], [-5.597, -0.727, 19.337], [-10.906, -1.261, 20.008], [-7.363, 1.359, 20.145], [-0.324, 6.588, 20.125], [-3.864, 3.933, 20.319], [-10.826, 2.202, 20.943], [-7.225, 4.65, 21.058], [-0.175, 3.151, 20.974], [-3.708, 0.4, 21.162]]}}, {"contact_face": "(31-1)", "contact_strains_percent": [2.3, 0.6], "area_angstrom2": 111.6, "formula": "Bi40Ge128Pd21", "electron_barrier_eV": 0.7, "hole_barrier_eV": -0.05, "interface_energy_J_per_m2": 0.49, "k_mesh": [4, 2, 1], "largest_force_eV_per_angstrom": 0.093, "relaxation_settled": true, "thickest_mixed_layer_angstrom": 0.0, "contact_atoms": 61, "contact_atoms_over_3.6_angstrom_from_the_semiconductors": 42, "structure_from_the_learned_potential": {"lattice_angstrom": [[-8.027, 0.0, 0.0], [4.013, -13.902, 0.0], [-4.018, 6.299, 40.828]], "species": ["Bi", "Bi", "Bi", "Bi", "Pd", "Pd", "Pd", "Bi", "Bi", "Bi", "Bi", "Bi", "Bi", "Pd", "Pd", "Bi", "Pd", "Bi", "Pd", "Ge", "Ge", "Ge", "Ge", "Ge", "Ge", "Ge", "Ge", "Ge", "Ge", "Ge", "Ge", "Ge", "Ge", "Ge", "Ge", "Ge", "Ge", "Ge", "Ge", "Ge", "Ge", "Ge", "Ge", "Ge", "Ge", "Ge", "Ge", "Ge", "Ge", "Ge", "Ge", "Ge", "Ge", "Ge", "Ge", "Ge", "Ge", "Ge", "Ge", "Ge", "Ge", "Ge", "Ge", "Ge", "Ge", "Ge", "Ge", "Ge", "Ge", "Ge", "Ge", "Ge", "Ge", "Ge", "Ge", "Ge", "Ge", "Ge", "Ge", "Ge", "Ge", "Ge", "Ge", "Ge", "Ge", "Ge", "Ge", "Ge", "Ge", "Ge", "Ge", "Ge", "Ge", "Ge", "Ge", "Ge", "Ge", "Ge", "Ge", "Ge", "Ge", "Ge", "Ge", "Ge", "Ge", "Ge", "Ge", "Ge", "Ge", "Ge", "Ge", "Ge", "Ge", "Ge", "Ge", "Ge", "Ge", "Ge", "Ge", "Ge", "Ge", "Ge", "Ge", "Ge", "Ge", "Ge", "Ge", "Ge", "Ge", "Ge", "Ge", "Ge", "Ge", "Ge", "Ge", "Ge", "Ge", "Ge", "Ge", "Ge", "Ge", "Ge", "Ge", "Ge", "Ge", "Ge", "Ge", "Pd", "Bi", "Bi", "Pd", "Bi", "Pd", "Bi", "Bi", "Bi", "Bi", "Bi", "Pd", "Pd", "Pd", "Bi", "Bi", "Bi", "Bi", "Bi", "Bi", "Pd", "Pd", "Bi", "Bi", "Bi", "Bi", "Pd", "Pd", "Bi", "Bi", "Bi", "Bi", "Pd", "Pd", "Bi", "Bi", "Bi", "Bi", "Pd", "Pd", "Bi", "Bi"], "cartesian_positions_angstrom": [[-0.115, -8.243, -17.06], [-1.958, -1.137, -17.339], [-3.015, -12.966, -17.506], [-5.085, -5.894, -17.378], [-3.164, -3.763, -17.404], [-1.138, -10.858, -17.236], [-1.08, -3.308, -15.539], [-2.271, -5.955, -15.377], [-0.266, -13.276, -15.305], [-2.244, -10.002, -14.827], [-7.082, -1.406, -14.734], [-5.757, -8.337, -14.508], [-3.834, -2.852, -14.794], [-1.835, -0.776, -14.519], [-4.743, -5.514, -14.397], [3.023, -11.988, -14.512], [0.437, -10.732, -14.531], [0.612, -5.072, -14.3], [-0.553, -7.883, -14.296], [-4.096, -4.671, -12.085], [-1.995, -1.105, -12.089], [0.035, -11.468, -12.149], [-6.134, -1.168, -12.007], [-1.866, -8.082, -12.074], [2.101, -8.134, -11.784], [-4.08, -11.608, -11.866], [0.016, -4.644, -11.699], [-0.037, -13.849, -11.29], [-2.08, -3.446, -11.202], [-3.884, -6.946, -11.119], [-1.995, -10.401, -11.18], [-5.991, -3.447, -11.027], [0.059, -6.989, -10.976], [-0.048, -0.017, -11.016], [1.974, -10.447, -10.99], [-0.022, -13.878, -8.744], [-2.029, -3.467, -8.692], [-3.951, -6.954, -8.637], [-2.008, -10.434, -8.679], [-5.992, -3.461, -8.58], [-0.011, -0.005, -8.576], [0.03, -6.961, -8.538], [1.997, -10.434, -8.556], [-3.999, -2.273, -7.801], [-1.982, -5.77, -7.782], [-0.013, -2.333, -7.795], [-2.005, -12.741, -7.802], [1.977, -12.76, -7.789], [-3.997, -9.272, -7.791], [-5.968, -5.796, -7.786], [-0.019, -9.284, -7.768], [0.0, -2.317, -5.325], [2.007, -12.744, -5.325], [0.0, -9.268, -5.325], [-4.013, -2.317, -5.325], [-2.007, -12.744, -5.325], [-4.013, -9.268, -5.325], [-6.02, -5.793, -5.325], [-2.007, -5.793, -5.325], [-6.02, -1.158, -4.506], [-4.013, -11.585, -4.506], [2.007, -8.11, -4.506], [-2.007, -1.158, -4.506], [0.0, -11.585, -4.506], [-2.007, -8.11, -4.506], [-4.013, -4.634, -4.506], [0.0, -4.634, -4.506], [-6.02, -1.158, -2.048], [-4.013, -11.585, -2.048], [2.007, -8.11, -2.048], [-2.007, -1.158, -2.048], [0.0, -11.585, -2.048], [-2.007, -8.11, -2.048], [-4.013, -4.634, -2.048], [0.0, -4.634, -2.048], [-4.013, 0.0, -1.229], [-2.007, -10.427, -1.229], [-4.013, -6.951, -1.229], [0.0, 0.0, -1.229], [2.007, -10.427, -1.229], [0.0, -6.951, -1.229], [-2.007, -3.476, -1.229], [-6.02, -3.476, -1.229], [-4.013, 0.0, 1.229], [-2.007, -10.427, 1.229], [-4.013, -6.951, 1.229], [0.0, 0.0, 1.229], [2.007, -10.427, 1.229], [0.0, -6.951, 1.229], [-2.007, -3.476, 1.229], [-6.02, -3.476, 1.229], [2.007, -12.744, 2.048], [0.0, -9.268, 2.048], [-2.007, -5.793, 2.048], [-2.007, -12.744, 2.048], [-4.013, -9.268, 2.048], [-6.02, -5.793, 2.048], [0.0, -2.317, 2.048], [-4.013, -2.317, 2.048], [2.007, -12.744, 4.506], [0.0, -9.268, 4.506], [-2.007, -5.793, 4.506], [-2.007, -12.744, 4.506], [-4.013, -9.268, 4.506], [-6.02, -5.793, 4.506], [0.0, -2.317, 4.506], [-4.013, -2.317, 4.506], [-4.013, -11.585, 5.325], [2.007, -8.11, 5.325], [0.0, -4.634, 5.325], [0.0, -11.585, 5.325], [-2.007, -8.11, 5.325], [-4.013, -4.634, 5.325], [-6.02, -1.158, 5.325], [-2.007, -1.158, 5.325], [-1.989, -8.09, 7.772], [-6.028, -1.151, 7.772], [-3.977, -4.62, 7.791], [-0.018, -11.591, 7.787], [-4.063, -11.579, 7.79], [-2.022, -1.191, 7.798], [0.004, -4.638, 7.794], [1.998, -8.121, 7.804], [-2.038, -10.411, 8.548], [-4.004, -6.946, 8.573], [-0.023, -0.008, 8.586], [-6.006, -3.472, 8.567], [-4.025, -0.008, 8.627], [0.009, -6.943, 8.673], [1.96, -10.435, 8.701], [-1.973, -3.492, 8.73], [-3.98, -6.936, 11.013], [-2.071, -10.376, 10.984], [-5.962, -3.448, 11.004], [-0.026, -0.016, 11.036], [-4.035, -0.027, 11.095], [0.005, -6.953, 11.17], [1.89, -10.446, 11.218], [-1.938, -3.5, 11.26], [-2.055, -12.69, 11.8], [-5.94, -5.74, 11.885], [-4.088, -9.238, 11.879], [1.98, -12.823, 12.004], [0.147, -2.287, 12.028], [-4.001, -2.338, 12.011], [-0.15, -9.272, 12.069], [-2.025, -5.873, 12.128], [-1.286, -9.379, 14.35], [-2.523, -12.068, 14.438], [-4.898, -5.163, 14.499], [-3.964, -2.485, 14.444], [-1.995, -0.376, 14.526], [-2.352, -6.452, 14.561], [-4.056, -8.754, 14.602], [0.336, -7.178, 14.75], [-6.723, -1.836, 14.734], [0.656, -11.254, 15.136], [-1.54, -3.885, 15.232], [-0.64, -13.808, 15.416], [-0.581, -6.269, 17.212], [1.541, -13.311, 17.2], [-1.529, -8.932, 17.092], [-6.736, -4.146, 17.379], [-3.721, -2.037, 17.25], [-4.634, -11.126, 17.366], [-1.357, -12.713, 17.879], [-3.338, -5.846, 17.603], [-1.502, -3.673, 18.054], [0.588, -10.632, 17.913], [1.714, -8.0, 17.885], [-0.307, -1.077, 18.006], [-0.528, -5.844, 20.059], [1.573, -12.816, 19.958], [2.645, -10.183, 19.944], [0.602, -3.264, 20.047], [-5.468, -1.183, 20.198], [-3.477, -8.056, 20.108], [-0.209, -9.658, 20.495], [-2.241, -2.736, 20.642], [-0.297, -0.632, 20.801], [1.715, -7.548, 20.684], [-5.202, -4.948, 20.751], [-3.226, -11.918, 20.69], [0.601, -2.758, 22.865], [2.624, -9.741, 22.743], [-4.213, -7.138, 22.707], [-6.218, -0.188, 22.736], [-0.271, -11.978, 22.824], [-2.391, -4.931, 23.118]]}, "structure_relaxed_in_r2scan": {"lattice_angstrom": [[-8.027, 0.0, 0.0], [4.013, -13.902, 0.0], [-4.031, 6.315, 40.776]], "species": ["Bi", "Bi", "Bi", "Bi", "Pd", "Pd", "Pd", "Bi", "Bi", "Bi", "Bi", "Bi", "Bi", "Pd", "Pd", "Bi", "Pd", "Bi", "Pd", "Ge", "Ge", "Ge", "Ge", "Ge", "Ge", "Ge", "Ge", "Ge", "Ge", "Ge", "Ge", "Ge", "Ge", "Ge", "Ge", "Ge", "Ge", "Ge", "Ge", "Ge", "Ge", "Ge", "Ge", "Ge", "Ge", "Ge", "Ge", "Ge", "Ge", "Ge", "Ge", "Ge", "Ge", "Ge", "Ge", "Ge", "Ge", "Ge", "Ge", "Ge", "Ge", "Ge", "Ge", "Ge", "Ge", "Ge", "Ge", "Ge", "Ge", "Ge", "Ge", "Ge", "Ge", "Ge", "Ge", "Ge", "Ge", "Ge", "Ge", "Ge", "Ge", "Ge", "Ge", "Ge", "Ge", "Ge", "Ge", "Ge", "Ge", "Ge", "Ge", "Ge", "Ge", "Ge", "Ge", "Ge", "Ge", "Ge", "Ge", "Ge", "Ge", "Ge", "Ge", "Ge", "Ge", "Ge", "Ge", "Ge", "Ge", "Ge", "Ge", "Ge", "Ge", "Ge", "Ge", "Ge", "Ge", "Ge", "Ge", "Ge", "Ge", "Ge", "Ge", "Ge", "Ge", "Ge", "Ge", "Ge", "Ge", "Ge", "Ge", "Ge", "Ge", "Ge", "Ge", "Ge", "Ge", "Ge", "Ge", "Ge", "Ge", "Ge", "Ge", "Ge", "Ge", "Ge", "Ge", "Pd", "Bi", "Bi", "Pd", "Bi", "Pd", "Bi", "Bi", "Bi", "Bi", "Bi", "Pd", "Pd", "Pd", "Bi", "Bi", "Bi", "Bi", "Bi", "Bi", "Pd", "Pd", "Bi", "Bi", "Bi", "Bi", "Pd", "Pd", "Bi", "Bi", "Bi", "Bi", "Pd", "Pd", "Bi", "Bi", "Bi", "Bi", "Pd", "Pd", "Bi", "Bi"], "cartesian_positions_angstrom": [[-0.112, -8.162, -17.055], [-2.015, -1.139, -17.324], [-3.01, -12.928, -17.425], [-5.151, -5.892, -17.322], [-3.183, -3.827, -17.281], [-1.062, -10.83, -17.141], [-1.073, -3.295, -15.513], [-2.231, -6.016, -15.302], [-0.241, -13.273, -15.297], [-2.228, -9.96, -14.724], [-7.067, -1.375, -14.682], [-5.697, -8.369, -14.57], [-3.858, -2.877, -14.718], [-1.885, -0.823, -14.477], [-4.713, -5.52, -14.359], [3.072, -12.064, -14.467], [0.474, -10.738, -14.538], [0.64, -5.04, -14.292], [-0.452, -7.912, -14.2], [-4.092, -4.667, -12.04], [-1.998, -1.113, -12.036], [0.033, -11.482, -12.139], [-6.135, -1.16, -11.955], [-1.892, -8.132, -12.034], [2.078, -8.136, -11.826], [-4.079, -11.623, -11.828], [0.002, -4.626, -11.687], [-0.034, -13.85, -11.278], [-2.088, -3.443, -11.179], [-3.902, -6.964, -11.145], [-1.993, -10.438, -11.146], [-5.997, -3.444, -11.021], [0.047, -6.981, -11.017], [-0.053, -0.017, -10.992], [1.975, -10.441, -10.999], [-0.024, -13.88, -8.732], [-2.032, -3.47, -8.673], [-3.964, -6.959, -8.646], [-2.022, -10.444, -8.652], [-5.996, -3.462, -8.57], [-0.012, -0.01, -8.556], [0.014, -6.971, -8.554], [1.989, -10.43, -8.556], [-3.999, -2.277, -7.803], [-1.994, -5.776, -7.795], [-0.015, -2.337, -7.792], [-2.005, -12.748, -7.797], [1.976, -12.756, -7.792], [-4.007, -9.271, -7.797], [-5.981, -5.799, -7.8], [-0.027, -9.287, -7.772], [0.0, -2.317, -5.325], [2.007, -12.744, -5.325], [0.0, -9.268, -5.325], [-4.013, -2.317, -5.325], [-2.007, -12.744, -5.325], [-4.013, -9.268, -5.325], [-6.02, -5.793, -5.325], [-2.007, -5.793, -5.325], [-6.02, -1.158, -4.506], [-4.013, -11.585, -4.506], [2.007, -8.11, -4.506], [-2.007, -1.158, -4.506], [0.0, -11.585, -4.506], [-2.007, -8.11, -4.506], [-4.013, -4.634, -4.506], [0.0, -4.634, -4.506], [-6.02, -1.158, -2.048], [-4.013, -11.585, -2.048], [2.007, -8.11, -2.048], [-2.007, -1.158, -2.048], [0.0, -11.585, -2.048], [-2.007, -8.11, -2.048], [-4.013, -4.634, -2.048], [0.0, -4.634, -2.048], [-4.013, 0.0, -1.229], [-2.007, -10.427, -1.229], [-4.013, -6.951, -1.229], [0.0, 0.0, -1.229], [2.007, -10.427, -1.229], [0.0, -6.951, -1.229], [-2.007, -3.476, -1.229], [-6.02, -3.476, -1.229], [-4.013, 0.0, 1.229], [-2.007, -10.427, 1.229], [-4.013, -6.951, 1.229], [0.0, 0.0, 1.229], [2.007, -10.427, 1.229], [0.0, -6.951, 1.229], [-2.007, -3.476, 1.229], [-6.02, -3.476, 1.229], [2.007, -12.744, 2.048], [0.0, -9.268, 2.048], [-2.007, -5.793, 2.048], [-2.007, -12.744, 2.048], [-4.013, -9.268, 2.048], [-6.02, -5.793, 2.048], [0.0, -2.317, 2.048], [-4.013, -2.317, 2.048], [2.007, -12.744, 4.506], [0.0, -9.268, 4.506], [-2.007, -5.793, 4.506], [-2.007, -12.744, 4.506], [-4.013, -9.268, 4.506], [-6.02, -5.793, 4.506], [0.0, -2.317, 4.506], [-4.013, -2.317, 4.506], [-4.013, -11.585, 5.325], [2.007, -8.11, 5.325], [0.0, -4.634, 5.325], [0.0, -11.585, 5.325], [-2.007, -8.11, 5.325], [-4.013, -4.634, 5.325], [-6.02, -1.158, 5.325], [-2.007, -1.158, 5.325], [-1.979, -8.088, 7.777], [-6.023, -1.148, 7.775], [-3.976, -4.622, 7.795], [-0.009, -11.588, 7.796], [-4.05, -11.575, 7.798], [-2.018, -1.187, 7.807], [0.004, -4.633, 7.792], [2.007, -8.12, 7.808], [-2.025, -10.404, 8.554], [-3.996, -6.948, 8.574], [-0.015, -0.001, 8.576], [-6.006, -3.469, 8.551], [-4.02, -0.004, 8.617], [0.025, -6.934, 8.652], [1.97, -10.431, 8.692], [-1.97, -3.49, 8.723], [-3.978, -6.939, 11.023], [-2.056, -10.382, 11.005], [-5.954, -3.452, 10.985], [-0.015, -0.009, 11.033], [-4.027, -0.027, 11.092], [0.004, -6.933, 11.145], [1.902, -10.425, 11.214], [-1.944, -3.507, 11.261], [-2.037, -12.699, 11.787], [-5.938, -5.732, 11.858], [-4.074, -9.242, 11.879], [1.986, -12.801, 11.951], [0.15, -2.291, 11.969], [-4.003, -2.335, 11.979], [-0.125, -9.24, 12.03], [-2.018, -5.871, 12.131], [-1.322, -9.336, 14.306], [-2.544, -12.096, 14.422], [-4.89, -5.113, 14.456], [-3.923, -2.449, 14.422], [-1.965, -0.306, 14.488], [-2.338, -6.452, 14.591], [-4.079, -8.747, 14.614], [0.37, -7.195, 14.69], [-6.733, -1.853, 14.661], [0.61, -11.226, 15.101], [-1.525, -3.874, 15.25], [-0.645, -13.814, 15.421], [-0.673, -6.265, 17.111], [1.54, -13.286, 17.15], [-1.525, -8.983, 17.084], [-6.727, -4.196, 17.326], [-3.683, -2.054, 17.237], [-4.607, -11.158, 17.32], [-1.39, -12.71, 17.842], [-3.411, -5.902, 17.571], [-1.508, -3.736, 18.09], [0.605, -10.666, 17.893], [1.604, -7.924, 17.897], [-0.375, -1.082, 18.02], [-0.542, -5.886, 19.979], [1.621, -12.826, 19.927], [2.645, -10.134, 19.868], [0.572, -3.248, 19.976], [-5.483, -1.146, 20.182], [-3.452, -8.024, 20.078], [-0.188, -9.734, 20.487], [-2.279, -2.771, 20.671], [-0.322, -0.662, 20.851], [1.71, -7.547, 20.709], [-5.238, -4.913, 20.787], [-3.28, -11.901, 20.727], [0.69, -2.849, 22.798], [2.685, -9.74, 22.687], [-4.253, -7.076, 22.652], [-6.25, -0.147, 22.716], [-0.229, -11.994, 22.87], [-2.359, -4.885, 23.139]]}}, {"contact_face": "(31-1)", "contact_strains_percent": [2.3, 0.6], "area_angstrom2": 111.6, "formula": "Bi40Ge128Pd20", "electron_barrier_eV": 0.71, "hole_barrier_eV": -0.06, "interface_energy_J_per_m2": 0.51, "k_mesh": [4, 2, 1], "largest_force_eV_per_angstrom": 0.064, "relaxation_settled": true, "thickest_mixed_layer_angstrom": 0.0, "contact_atoms": 60, "contact_atoms_over_3.6_angstrom_from_the_semiconductors": 42, "structure_from_the_learned_potential": {"lattice_angstrom": [[-8.027, 0.0, 0.0], [4.013, -13.902, 0.0], [4.403, -6.56, 40.632]], "species": ["Bi", "Bi", "Bi", "Bi", "Pd", "Pd", "Pd", "Bi", "Bi", "Bi", "Bi", "Bi", "Pd", "Bi", "Pd", "Bi", "Bi", "Pd", "Ge", "Ge", "Ge", "Ge", "Ge", "Ge", "Ge", "Ge", "Ge", "Ge", "Ge", "Ge", "Ge", "Ge", "Ge", "Ge", "Ge", "Ge", "Ge", "Ge", "Ge", "Ge", "Ge", "Ge", "Ge", "Ge", "Ge", "Ge", "Ge", "Ge", "Ge", "Ge", "Ge", "Ge", "Ge", "Ge", "Ge", "Ge", "Ge", "Ge", "Ge", "Ge", "Ge", "Ge", "Ge", "Ge", "Ge", "Ge", "Ge", "Ge", "Ge", "Ge", "Ge", "Ge", "Ge", "Ge", "Ge", "Ge", "Ge", "Ge", "Ge", "Ge", "Ge", "Ge", "Ge", "Ge", "Ge", "Ge", "Ge", "Ge", "Ge", "Ge", "Ge", "Ge", "Ge", "Ge", "Ge", "Ge", "Ge", "Ge", "Ge", "Ge", "Ge", "Ge", "Ge", "Ge", "Ge", "Ge", "Ge", "Ge", "Ge", "Ge", "Ge", "Ge", "Ge", "Ge", "Ge", "Ge", "Ge", "Ge", "Ge", "Ge", "Ge", "Ge", "Ge", "Ge", "Ge", "Ge", "Ge", "Ge", "Ge", "Ge", "Ge", "Ge", "Ge", "Ge", "Ge", "Ge", "Ge", "Ge", "Ge", "Ge", "Ge", "Ge", "Ge", "Ge", "Ge", "Ge", "Pd", "Bi", "Bi", "Pd", "Bi", "Pd", "Bi", "Bi", "Bi", "Bi", "Bi", "Pd", "Pd", "Pd", "Bi", "Bi", "Bi", "Bi", "Bi", "Bi", "Pd", "Pd", "Bi", "Bi", "Bi", "Bi", "Pd", "Pd", "Bi", "Bi", "Bi", "Bi", "Pd", "Pd", "Bi", "Bi", "Bi", "Bi", "Pd", "Pd", "Bi", "Bi"], "cartesian_positions_angstrom": [[-3.026, -10.693, -17.299], [0.007, -5.874, -17.322], [2.027, -12.832, -17.31], [-4.986, -3.678, -17.058], [-1.846, -8.043, -17.199], [-3.896, -1.048, -16.929], [-4.012, -8.627, -15.476], [2.053, -10.524, -15.048], [-2.711, -6.085, -15.103], [-0.871, -12.718, -14.867], [0.03, -0.091, -14.758], [0.421, -3.801, -14.581], [-3.339, -11.293, -14.515], [-2.887, -2.21, -14.502], [-5.66, -1.561, -14.476], [1.996, -7.008, -14.526], [-1.428, -9.124, -14.479], [-4.795, -4.363, -14.329], [-3.917, -11.554, -12.108], [-0.013, -11.635, -12.086], [-5.985, -1.222, -12.045], [-4.081, -4.625, -11.966], [-2.082, -1.175, -11.922], [-0.003, -4.561, -11.9], [-1.965, -8.142, -11.882], [2.038, -8.047, -11.926], [2.033, -10.457, -11.247], [-8.01, 0.003, -11.218], [-2.061, -3.487, -11.063], [-4.056, 0.011, -11.073], [-3.977, -6.93, -11.072], [0.017, -6.911, -11.083], [-1.955, -10.466, -11.04], [-6.024, -3.465, -11.0], [2.018, -10.427, -8.718], [-0.005, -0.001, -8.702], [-2.012, -3.481, -8.602], [-4.018, 0.002, -8.612], [-3.989, -6.96, -8.606], [0.013, -6.94, -8.612], [-1.989, -10.447, -8.588], [-6.02, -3.459, -8.56], [2.014, -12.734, -7.813], [0.024, -9.274, -7.8], [-4.011, -9.286, -7.798], [-0.012, -2.3, -7.786], [-2.02, -12.764, -7.784], [-6.002, -5.79, -7.781], [-4.006, -2.309, -7.77], [-1.994, -5.794, -7.773], [0.0, -2.317, -5.325], [2.007, -12.744, -5.325], [0.0, -9.268, -5.325], [-4.013, -2.317, -5.325], [-2.007, -12.744, -5.325], [-4.013, -9.268, -5.325], [-6.02, -5.793, -5.325], [-2.007, -5.793, -5.325], [-6.02, -1.158, -4.506], [-4.013, -11.585, -4.506], [2.007, -8.11, -4.506], [-2.007, -1.158, -4.506], [0.0, -11.585, -4.506], [-2.007, -8.11, -4.506], [-4.013, -4.634, -4.506], [0.0, -4.634, -4.506], [-6.02, -1.158, -2.048], [-4.013, -11.585, -2.048], [2.007, -8.11, -2.048], [-2.007, -1.158, -2.048], [0.0, -11.585, -2.048], [-2.007, -8.11, -2.048], [-4.013, -4.634, -2.048], [0.0, -4.634, -2.048], [-4.013, 0.0, -1.229], [-2.007, -10.427, -1.229], [-4.013, -6.951, -1.229], [0.0, 0.0, -1.229], [2.007, -10.427, -1.229], [0.0, -6.951, -1.229], [-2.007, -3.476, -1.229], [-6.02, -3.476, -1.229], [-4.013, 0.0, 1.229], [-2.007, -10.427, 1.229], [-4.013, -6.951, 1.229], [0.0, 0.0, 1.229], [2.007, -10.427, 1.229], [0.0, -6.951, 1.229], [-2.007, -3.476, 1.229], [-6.02, -3.476, 1.229], [2.007, -12.744, 2.048], [0.0, -9.268, 2.048], [-2.007, -5.793, 2.048], [-2.007, -12.744, 2.048], [-4.013, -9.268, 2.048], [-6.02, -5.793, 2.048], [0.0, -2.317, 2.048], [-4.013, -2.317, 2.048], [2.007, -12.744, 4.506], [0.0, -9.268, 4.506], [-2.007, -5.793, 4.506], [-2.007, -12.744, 4.506], [-4.013, -9.268, 4.506], [-6.02, -5.793, 4.506], [0.0, -2.317, 4.506], [-4.013, -2.317, 4.506], [-4.013, -11.585, 5.325], [2.007, -8.11, 5.325], [0.0, -4.634, 5.325], [0.0, -11.585, 5.325], [-2.007, -8.11, 5.325], [-4.013, -4.634, 5.325], [-6.02, -1.158, 5.325], [-2.007, -1.158, 5.325], [-6.032, -1.16, 7.773], [-4.019, -4.646, 7.77], [-2.024, -1.163, 7.781], [-1.993, -8.093, 7.784], [0.011, -4.654, 7.787], [-0.003, -11.571, 7.798], [-4.039, -11.583, 7.801], [1.998, -8.123, 7.813], [-2.006, -3.494, 8.562], [-2.025, -10.41, 8.589], [-0.012, -0.014, 8.613], [-4.037, 0.005, 8.607], [-4.009, -6.958, 8.612], [-6.014, -3.474, 8.601], [0.005, -6.952, 8.703], [1.994, -10.429, 8.718], [-2.005, -3.487, 11.001], [-2.062, -10.387, 11.042], [-0.019, -0.04, 11.083], [-4.049, -0.022, 11.073], [-3.973, -6.966, 11.071], [-5.968, -3.466, 11.061], [-0.017, -6.956, 11.219], [1.976, -10.396, 11.246], [1.975, -12.808, 11.926], [-2.049, -12.713, 11.88], [0.002, -2.392, 11.9], [-5.946, -5.778, 11.92], [-3.949, -2.328, 11.965], [-2.044, -5.732, 12.042], [-4.006, -9.22, 12.088], [-0.1, -9.302, 12.114], [-3.233, -2.604, 14.323], [-2.583, -11.736, 14.479], [2.013, -13.85, 14.527], [-2.376, -5.396, 14.472], [-5.151, -4.748, 14.5], [-0.678, -9.566, 14.52], [-0.417, -3.162, 14.577], [-0.033, -6.863, 14.769], [-3.147, -8.131, 14.869], [-5.308, -0.868, 15.102], [1.961, -10.336, 15.05], [-0.002, -12.23, 15.485], [-4.135, -5.929, 16.922], [-2.168, -12.827, 17.195], [-3.038, -3.293, 17.051], [1.983, -8.042, 17.318], [-0.002, -1.099, 17.32], [-0.986, -10.167, 17.302], [-1.378, -6.368, 17.569], [0.688, -13.448, 17.903], [-5.231, -1.624, 17.85], [-3.248, -8.516, 17.839], [-4.344, -11.12, 17.895], [-6.339, -4.222, 17.889], [-2.218, -13.252, 19.95], [-4.17, -6.28, 19.814], [2.729, -8.882, 19.945], [0.764, -2.004, 19.917], [-1.129, -4.118, 20.136], [0.82, -11.006, 20.177], [-2.493, -9.412, 20.502], [-4.438, -2.524, 20.459], [-6.352, -4.649, 20.693], [-4.386, -11.528, 20.717], [-1.406, -0.276, 20.677], [0.546, -7.245, 20.817], [0.721, -2.402, 22.741], [2.716, -9.302, 22.749], [1.608, -11.906, 22.782], [-0.377, -5.012, 22.793], [-2.245, -7.154, 23.067], [-4.31, -0.082, 22.733]]}, "structure_relaxed_in_r2scan": {"lattice_angstrom": [[-8.027, 0.0, 0.0], [4.013, -13.902, 0.0], [4.366, -6.516, 40.609]], "species": ["Bi", "Bi", "Bi", "Bi", "Pd", "Pd", "Pd", "Bi", "Bi", "Bi", "Bi", "Bi", "Pd", "Bi", "Pd", "Bi", "Bi", "Pd", "Ge", "Ge", "Ge", "Ge", "Ge", "Ge", "Ge", "Ge", "Ge", "Ge", "Ge", "Ge", "Ge", "Ge", "Ge", "Ge", "Ge", "Ge", "Ge", "Ge", "Ge", "Ge", "Ge", "Ge", "Ge", "Ge", "Ge", "Ge", "Ge", "Ge", "Ge", "Ge", "Ge", "Ge", "Ge", "Ge", "Ge", "Ge", "Ge", "Ge", "Ge", "Ge", "Ge", "Ge", "Ge", "Ge", "Ge", "Ge", "Ge", "Ge", "Ge", "Ge", "Ge", "Ge", "Ge", "Ge", "Ge", "Ge", "Ge", "Ge", "Ge", "Ge", "Ge", "Ge", "Ge", "Ge", "Ge", "Ge", "Ge", "Ge", "Ge", "Ge", "Ge", "Ge", "Ge", "Ge", "Ge", "Ge", "Ge", "Ge", "Ge", "Ge", "Ge", "Ge", "Ge", "Ge", "Ge", "Ge", "Ge", "Ge", "Ge", "Ge", "Ge", "Ge", "Ge", "Ge", "Ge", "Ge", "Ge", "Ge", "Ge", "Ge", "Ge", "Ge", "Ge", "Ge", "Ge", "Ge", "Ge", "Ge", "Ge", "Ge", "Ge", "Ge", "Ge", "Ge", "Ge", "Ge", "Ge", "Ge", "Ge", "Ge", "Ge", "Ge", "Ge", "Ge", "Ge", "Ge", "Pd", "Bi", "Bi", "Pd", "Bi", "Pd", "Bi", "Bi", "Bi", "Bi", "Bi", "Pd", "Pd", "Pd", "Bi", "Bi", "Bi", "Bi", "Bi", "Bi", "Pd", "Pd", "Bi", "Bi", "Bi", "Bi", "Pd", "Pd", "Bi", "Bi", "Bi", "Bi", "Pd", "Pd", "Bi", "Bi", "Bi", "Bi", "Pd", "Pd", "Bi", "Bi"], "cartesian_positions_angstrom": [[-2.984, -10.722, -17.262], [0.038, -5.94, -17.27], [2.022, -12.798, -17.248], [-4.936, -3.747, -17.046], [-1.853, -8.066, -17.145], [-3.924, -1.05, -16.88], [-4.001, -8.652, -15.434], [2.07, -10.55, -14.973], [-2.704, -6.083, -15.096], [-0.838, -12.739, -14.82], [0.054, -0.07, -14.716], [0.427, -3.834, -14.554], [-3.308, -11.289, -14.496], [-2.844, -2.192, -14.444], [-5.669, -1.602, -14.496], [2.014, -7.006, -14.481], [-1.397, -9.098, -14.431], [-4.747, -4.35, -14.31], [-3.951, -11.552, -12.077], [-0.033, -11.641, -12.06], [-6.005, -1.229, -12.038], [-4.079, -4.628, -11.936], [-2.102, -1.182, -11.878], [-0.011, -4.575, -11.86], [-1.972, -8.129, -11.853], [2.037, -8.06, -11.888], [2.01, -10.463, -11.229], [-8.023, 0.003, -11.215], [-2.066, -3.49, -11.042], [-4.078, 0.008, -11.07], [-3.986, -6.933, -11.063], [0.021, -6.923, -11.065], [-1.979, -10.462, -11.052], [-6.03, -3.47, -10.994], [2.002, -10.426, -8.703], [-0.012, -0.007, -8.691], [-2.016, -3.491, -8.582], [-4.025, -0.004, -8.608], [-3.989, -6.959, -8.599], [0.001, -6.942, -8.597], [-2.003, -10.448, -8.59], [-6.027, -3.468, -8.554], [2.007, -12.737, -7.823], [0.011, -9.275, -7.806], [-4.023, -9.283, -7.806], [-0.015, -2.303, -7.789], [-2.023, -12.764, -7.794], [-6.007, -5.799, -7.784], [-4.012, -2.314, -7.775], [-2.0, -5.798, -7.77], [0.0, -2.317, -5.325], [2.007, -12.744, -5.325], [0.0, -9.268, -5.325], [-4.013, -2.317, -5.325], [-2.007, -12.744, -5.325], [-4.013, -9.268, -5.325], [-6.02, -5.793, -5.325], [-2.007, -5.793, -5.325], [-6.02, -1.158, -4.506], [-4.013, -11.585, -4.506], [2.007, -8.11, -4.506], [-2.007, -1.158, -4.506], [0.0, -11.585, -4.506], [-2.007, -8.11, -4.506], [-4.013, -4.634, -4.506], [0.0, -4.634, -4.506], [-6.02, -1.158, -2.048], [-4.013, -11.585, -2.048], [2.007, -8.11, -2.048], [-2.007, -1.158, -2.048], [0.0, -11.585, -2.048], [-2.007, -8.11, -2.048], [-4.013, -4.634, -2.048], [0.0, -4.634, -2.048], [-4.013, 0.0, -1.229], [-2.007, -10.427, -1.229], [-4.013, -6.951, -1.229], [0.0, 0.0, -1.229], [2.007, -10.427, -1.229], [0.0, -6.951, -1.229], [-2.007, -3.476, -1.229], [-6.02, -3.476, -1.229], [-4.013, 0.0, 1.229], [-2.007, -10.427, 1.229], [-4.013, -6.951, 1.229], [0.0, 0.0, 1.229], [2.007, -10.427, 1.229], [0.0, -6.951, 1.229], [-2.007, -3.476, 1.229], [-6.02, -3.476, 1.229], [2.007, -12.744, 2.048], [0.0, -9.268, 2.048], [-2.007, -5.793, 2.048], [-2.007, -12.744, 2.048], [-4.013, -9.268, 2.048], [-6.02, -5.793, 2.048], [0.0, -2.317, 2.048], [-4.013, -2.317, 2.048], [2.007, -12.744, 4.506], [0.0, -9.268, 4.506], [-2.007, -5.793, 4.506], [-2.007, -12.744, 4.506], [-4.013, -9.268, 4.506], [-6.02, -5.793, 4.506], [0.0, -2.317, 4.506], [-4.013, -2.317, 4.506], [-4.013, -11.585, 5.325], [2.007, -8.11, 5.325], [0.0, -4.634, 5.325], [0.0, -11.585, 5.325], [-2.007, -8.11, 5.325], [-4.013, -4.634, 5.325], [-6.02, -1.158, 5.325], [-2.007, -1.158, 5.325], [-6.026, -1.157, 7.771], [-4.015, -4.641, 7.776], [-2.019, -1.157, 7.785], [-1.99, -8.094, 7.795], [0.014, -4.652, 7.79], [0.01, -11.575, 7.808], [-4.024, -11.583, 7.808], [2.005, -8.12, 7.824], [-2.0, -3.488, 8.557], [-2.011, -10.41, 8.594], [-0.001, -0.014, 8.601], [-4.037, 0.003, 8.602], [-4.002, -6.95, 8.61], [-6.011, -3.465, 8.585], [0.012, -6.948, 8.694], [2.011, -10.431, 8.707], [-1.997, -3.49, 10.998], [-2.035, -10.399, 11.057], [-0.02, -0.036, 11.069], [-4.04, -0.027, 11.067], [-3.949, -6.965, 11.072], [-5.962, -3.469, 11.046], [-0.003, -6.964, 11.219], [2.003, -10.399, 11.234], [1.977, -12.803, 11.893], [-2.04, -12.733, 11.857], [0.01, -2.385, 11.864], [-5.925, -5.777, 11.884], [-3.949, -2.331, 11.942], [-2.02, -5.731, 12.041], [-3.98, -9.218, 12.062], [-0.063, -9.312, 12.085], [-3.275, -2.62, 14.315], [-2.605, -11.774, 14.442], [2.007, -13.866, 14.486], [-2.356, -5.368, 14.497], [-5.18, -4.779, 14.455], [-0.697, -9.582, 14.508], [-0.422, -3.136, 14.558], [-0.051, -6.897, 14.728], [-3.17, -8.133, 14.826], [-5.316, -0.888, 15.104], [1.951, -10.325, 14.984], [-0.003, -12.224, 15.449], [-4.082, -5.939, 16.885], [-2.146, -12.822, 17.158], [-3.072, -3.241, 17.048], [2.008, -8.088, 17.266], [-0.022, -1.048, 17.283], [-1.011, -10.163, 17.275], [-1.332, -6.345, 17.574], [0.72, -13.416, 17.864], [-5.246, -1.561, 17.874], [-3.208, -8.46, 17.959], [-4.275, -11.1, 17.94], [-6.258, -4.231, 17.89], [-2.275, -13.221, 19.926], [-4.21, -6.246, 19.783], [2.734, -8.891, 19.911], [0.776, -2.041, 19.861], [-1.155, -4.114, 20.051], [0.746, -11.019, 20.181], [-2.48, -9.401, 20.576], [-4.384, -2.496, 20.438], [-6.37, -4.624, 20.713], [-4.412, -11.473, 20.76], [-1.361, -0.291, 20.693], [0.574, -7.266, 20.837], [0.63, -2.404, 22.681], [2.62, -9.279, 22.733], [1.605, -11.946, 22.743], [-0.433, -5.048, 22.668], [-2.309, -7.165, 23.055], [-4.36, -0.092, 22.753]]}}, {"contact_face": "(100)", "contact_strains_percent": [2.5, -3.2], "area_angstrom2": 97.6, "formula": "Bi32Ge112Pd26", "electron_barrier_eV": 0.54, "hole_barrier_eV": 0.12, "interface_energy_J_per_m2": 0.61, "k_mesh": [4, 2, 1], "largest_force_eV_per_angstrom": 0.086, "relaxation_settled": true, "thickest_mixed_layer_angstrom": 0.0, "contact_atoms": 58, "contact_atoms_over_3.6_angstrom_from_the_semiconductors": 32, "structure_from_the_learned_potential": {"lattice_angstrom": [[0.0, 6.951, 0.0], [-14.047, -3.476, 0.0], [-2.007, -0.409, 40.318]], "species": ["Bi", "Bi", "Bi", "Bi", "Bi", "Bi", "Bi", "Pd", "Bi", "Pd", "Pd", "Pd", "Pd", "Pd", "Pd", "Pd", "Pd", "Ge", "Ge", "Ge", "Ge", "Ge", "Ge", "Ge", "Ge", "Ge", "Ge", "Ge", "Ge", "Ge", "Ge", "Ge", "Ge", "Ge", "Ge", "Ge", "Ge", "Ge", "Ge", "Ge", "Ge", "Ge", "Ge", "Ge", "Ge", "Ge", "Ge", "Ge", "Ge", "Ge", "Ge", "Ge", "Ge", "Ge", "Ge", "Ge", "Ge", "Ge", "Ge", "Ge", "Ge", "Ge", "Ge", "Ge", "Ge", "Ge", "Ge", "Ge", "Ge", "Ge", "Ge", "Ge", "Ge", "Ge", "Ge", "Ge", "Ge", "Ge", "Ge", "Ge", "Ge", "Ge", "Ge", "Ge", "Ge", "Ge", "Ge", "Ge", "Ge", "Ge", "Ge", "Ge", "Ge", "Ge", "Ge", "Ge", "Ge", "Ge", "Ge", "Ge", "Ge", "Ge", "Ge", "Ge", "Ge", "Ge", "Ge", "Ge", "Ge", "Ge", "Ge", "Ge", "Ge", "Ge", "Ge", "Ge", "Ge", "Ge", "Ge", "Ge", "Ge", "Ge", "Ge", "Ge", "Ge", "Ge", "Ge", "Ge", "Ge", "Pd", "Pd", "Pd", "Pd", "Pd", "Pd", "Pd", "Pd", "Bi", "Pd", "Bi", "Bi", "Bi", "Bi", "Bi", "Bi", "Bi", "Bi", "Bi", "Bi", "Bi", "Bi", "Bi", "Bi", "Bi", "Pd", "Pd", "Pd", "Pd", "Pd", "Pd", "Pd", "Pd", "Bi", "Bi", "Bi", "Bi", "Bi", "Bi", "Bi", "Bi"], "cartesian_positions_angstrom": [[-2.187, 4.167, -16.159], [-12.883, 3.365, -16.044], [-6.057, 1.35, -16.046], [-9.789, -0.615, -15.329], [-2.326, 0.629, -15.07], [-9.068, 2.746, -15.04], [-5.925, 5.043, -14.981], [-4.218, 2.799, -14.669], [-13.191, -0.639, -14.637], [-11.536, 1.55, -14.458], [-0.438, 5.519, -14.214], [-11.139, -2.617, -13.919], [-3.267, 5.265, -13.872], [-7.768, 0.644, -13.832], [-1.698, 2.948, -13.576], [-4.99, 0.385, -13.573], [-8.214, 4.812, -13.394], [-3.968, 2.424, -12.153], [-11.99, 2.347, -12.152], [-7.997, 2.441, -12.06], [-10.163, -1.227, -11.921], [-1.857, 5.764, -11.932], [-6.094, -1.129, -11.937], [-14.007, -1.15, -11.858], [-3.895, 0.075, -11.204], [-8.13, 0.04, -11.178], [-5.96, 3.49, -11.133], [-13.923, 3.471, -11.133], [-12.051, 0.096, -11.088], [-10.041, 3.427, -11.048], [-1.994, 3.502, -10.996], [-4.025, 0.011, -8.691], [-8.038, 0.012, -8.658], [-6.01, 3.48, -8.65], [-14.023, 3.464, -8.646], [-12.021, 0.01, -8.614], [-10.027, 3.463, -8.58], [-2.01, 3.457, -8.545], [-6.023, 1.163, -7.808], [-8.016, 4.643, -7.798], [-2.006, 1.122, -7.792], [-4.024, 4.652, -7.793], [-12.033, -2.315, -7.784], [-14.031, 1.156, -7.781], [-10.023, 1.154, -7.766], [-8.027, 4.634, -5.325], [-4.013, 4.634, -5.325], [-6.02, 1.158, -5.325], [0.0, 4.634, -5.325], [-2.007, 1.158, -5.325], [-10.033, 1.158, -5.325], [-12.04, -2.317, -5.325], [-6.02, -1.158, -4.506], [-2.007, 5.793, -4.506], [-4.013, 2.317, -4.506], [-12.04, 2.317, -4.506], [0.0, 2.317, -4.506], [-8.027, 2.317, -4.506], [-10.033, -1.158, -4.506], [-6.02, -1.158, -2.048], [-2.007, 5.793, -2.048], [-4.013, 2.317, -2.048], [-12.04, 2.317, -2.048], [0.0, 2.317, -2.048], [-8.027, 2.317, -2.048], [-10.033, -1.158, -2.048], [-4.013, 0.0, -1.229], [0.0, 6.951, -1.229], [-2.007, 3.476, -1.229], [-10.033, 3.476, -1.229], [-12.04, 0.0, -1.229], [-6.02, 3.476, -1.229], [-8.027, 0.0, -1.229], [-4.013, 0.0, 1.229], [0.0, 6.951, 1.229], [-2.007, 3.476, 1.229], [-10.033, 3.476, 1.229], [-12.04, 0.0, 1.229], [-6.02, 3.476, 1.229], [-8.027, 0.0, 1.229], [-2.007, 1.158, 2.048], [-12.04, -2.317, 2.048], [0.0, 4.634, 2.048], [-8.027, 4.634, 2.048], [-10.033, 1.158, 2.048], [-4.013, 4.634, 2.048], [-6.02, 1.158, 2.048], [-2.007, 1.158, 4.506], [-12.04, -2.317, 4.506], [0.0, 4.634, 4.506], [-8.027, 4.634, 4.506], [-10.033, 1.158, 4.506], [-4.013, 4.634, 4.506], [-6.02, 1.158, 4.506], [0.0, 2.317, 5.325], [-10.033, -1.158, 5.325], [-12.04, 2.317, 5.325], [-6.02, -1.158, 5.325], [-8.027, 2.317, 5.325], [-2.007, 5.793, 5.325], [-4.013, 2.317, 5.325], [-10.045, -1.151, 7.765], [-6.034, -1.155, 7.781], [-8.033, 2.317, 7.783], [-1.998, 5.775, 7.793], [-4.014, 2.356, 7.794], [-12.05, 2.308, 7.798], [-14.041, -1.164, 7.808], [-4.01, 0.021, 8.548], [-10.041, 3.492, 8.574], [-8.046, -0.01, 8.61], [-14.057, 3.469, 8.646], [-6.046, 3.49, 8.647], [-12.029, -0.012, 8.662], [-1.992, 3.465, 8.689], [-4.026, -0.031, 11.0], [-10.026, 3.532, 11.039], [-8.023, -0.095, 11.082], [-0.057, -0.018, 11.127], [-6.152, 3.48, 11.134], [-11.938, -0.042, 11.183], [-2.131, 3.391, 11.2], [-6.067, 1.146, 11.851], [-9.907, 1.239, 11.916], [-13.978, 1.126, 11.931], [-4.166, 4.653, 11.926], [-12.071, -2.449, 12.06], [-8.085, 4.608, 12.152], [-2.05, 1.041, 12.154], [-11.871, 2.129, 13.399], [-1.043, 3.084, 13.558], [-4.34, 0.528, 13.575], [-12.312, -0.658, 13.832], [-2.771, 5.158, 13.872], [-8.947, 2.603, 13.923], [-5.593, 4.904, 14.206], [-8.54, -1.558, 14.462], [-6.895, 0.639, 14.63], [-1.821, 0.676, 14.67], [-0.119, 5.375, 14.979], [-11.013, 4.197, 15.044], [-3.712, 2.844, 15.074], [-10.297, 0.605, 15.331], [-14.026, -1.35, 16.04], [-7.188, 3.578, 16.04], [-3.849, -0.695, 16.159], [-12.322, 3.058, 18.038], [-8.822, -1.17, 17.992], [-1.843, 4.035, 18.035], [-5.371, 1.493, 18.072], [-12.446, -0.204, 18.923], [-9.013, 2.354, 18.914], [-1.919, 0.625, 18.9], [-5.463, 4.939, 18.956], [-0.198, 5.55, 19.895], [-10.748, -2.289, 19.788], [-3.703, 2.915, 19.901], [-7.243, 0.304, 19.886], [-11.343, 1.89, 20.537], [-7.844, 4.464, 20.429], [-0.798, 2.762, 20.433], [-4.34, 0.151, 20.427], [-13.08, -2.759, 21.413], [-9.639, -0.194, 21.398], [-2.581, 5.082, 21.374], [-6.128, 2.44, 21.435], [-13.26, 0.753, 22.332], [-9.77, 3.5, 22.29], [-2.666, 1.571, 22.255], [-6.197, -0.976, 22.292]]}, "structure_relaxed_in_r2scan": {"lattice_angstrom": [[0.0, 6.951, 0.0], [-14.047, -3.476, 0.0], [-1.967, -0.409, 40.384]], "species": ["Bi", "Bi", "Bi", "Bi", "Bi", "Bi", "Bi", "Pd", "Bi", "Pd", "Pd", "Pd", "Pd", "Pd", "Pd", "Pd", "Pd", "Ge", "Ge", "Ge", "Ge", "Ge", "Ge", "Ge", "Ge", "Ge", "Ge", "Ge", "Ge", "Ge", "Ge", "Ge", "Ge", "Ge", "Ge", "Ge", "Ge", "Ge", "Ge", "Ge", "Ge", "Ge", "Ge", "Ge", "Ge", "Ge", "Ge", "Ge", "Ge", "Ge", "Ge", "Ge", "Ge", "Ge", "Ge", "Ge", "Ge", "Ge", "Ge", "Ge", "Ge", "Ge", "Ge", "Ge", "Ge", "Ge", "Ge", "Ge", "Ge", "Ge", "Ge", "Ge", "Ge", "Ge", "Ge", "Ge", "Ge", "Ge", "Ge", "Ge", "Ge", "Ge", "Ge", "Ge", "Ge", "Ge", "Ge", "Ge", "Ge", "Ge", "Ge", "Ge", "Ge", "Ge", "Ge", "Ge", "Ge", "Ge", "Ge", "Ge", "Ge", "Ge", "Ge", "Ge", "Ge", "Ge", "Ge", "Ge", "Ge", "Ge", "Ge", "Ge", "Ge", "Ge", "Ge", "Ge", "Ge", "Ge", "Ge", "Ge", "Ge", "Ge", "Ge", "Ge", "Ge", "Ge", "Ge", "Ge", "Ge", "Pd", "Pd", "Pd", "Pd", "Pd", "Pd", "Pd", "Pd", "Bi", "Pd", "Bi", "Bi", "Bi", "Bi", "Bi", "Bi", "Bi", "Bi", "Bi", "Bi", "Bi", "Bi", "Bi", "Bi", "Bi", "Pd", "Pd", "Pd", "Pd", "Pd", "Pd", "Pd", "Pd", "Bi", "Bi", "Bi", "Bi", "Bi", "Bi", "Bi", "Bi"], "cartesian_positions_angstrom": [[-2.201, 4.212, -16.155], [-12.926, 3.396, -15.98], [-6.105, 1.321, -15.934], [-9.749, -0.63, -15.344], [-2.349, 0.637, -15.061], [-9.094, 2.72, -15.049], [-5.89, 5.028, -14.977], [-4.2, 2.767, -14.622], [-13.207, -0.614, -14.709], [-11.568, 1.571, -14.431], [-0.468, 5.575, -14.121], [-11.13, -2.557, -13.938], [-3.261, 5.262, -13.855], [-7.864, 0.634, -13.721], [-1.669, 2.952, -13.579], [-5.063, 0.378, -13.454], [-8.199, 4.776, -13.414], [-3.968, 2.443, -12.114], [-11.961, 2.345, -12.11], [-7.997, 2.474, -12.007], [-10.117, -1.233, -11.907], [-1.871, 5.793, -11.881], [-6.124, -1.168, -11.869], [-13.968, -1.149, -11.883], [-3.886, 0.098, -11.17], [-8.126, 0.043, -11.115], [-5.943, 3.476, -11.085], [-13.907, 3.476, -11.145], [-12.018, 0.088, -11.094], [-10.033, 3.429, -11.007], [-1.958, 3.51, -10.999], [-4.032, 0.014, -8.666], [-8.044, 0.019, -8.611], [-6.009, 3.483, -8.619], [-14.021, 3.469, -8.648], [-12.024, 0.01, -8.619], [-10.03, 3.469, -8.548], [-2.002, 3.45, -8.543], [-6.025, 1.166, -7.804], [-8.015, 4.639, -7.796], [-1.998, 1.118, -7.804], [-4.015, 4.642, -7.8], [-12.04, -2.31, -7.788], [-14.028, 1.157, -7.792], [-10.039, 1.151, -7.765], [-8.027, 4.634, -5.325], [-4.013, 4.634, -5.325], [-6.02, 1.158, -5.325], [0.0, 4.634, -5.325], [-2.007, 1.158, -5.325], [-10.033, 1.158, -5.325], [-12.04, -2.317, -5.325], [-6.02, -1.158, -4.506], [-2.007, 5.793, -4.506], [-4.013, 2.317, -4.506], [-12.04, 2.317, -4.506], [0.0, 2.317, -4.506], [-8.027, 2.317, -4.506], [-10.033, -1.158, -4.506], [-6.02, -1.158, -2.048], [-2.007, 5.793, -2.048], [-4.013, 2.317, -2.048], [-12.04, 2.317, -2.048], [0.0, 2.317, -2.048], [-8.027, 2.317, -2.048], [-10.033, -1.158, -2.048], [-4.013, 0.0, -1.229], [0.0, 6.951, -1.229], [-2.007, 3.476, -1.229], [-10.033, 3.476, -1.229], [-12.04, 0.0, -1.229], [-6.02, 3.476, -1.229], [-8.027, 0.0, -1.229], [-4.013, 0.0, 1.229], [0.0, 6.951, 1.229], [-2.007, 3.476, 1.229], [-10.033, 3.476, 1.229], [-12.04, 0.0, 1.229], [-6.02, 3.476, 1.229], [-8.027, 0.0, 1.229], [-2.007, 1.158, 2.048], [-12.04, -2.317, 2.048], [0.0, 4.634, 2.048], [-8.027, 4.634, 2.048], [-10.033, 1.158, 2.048], [-4.013, 4.634, 2.048], [-6.02, 1.158, 2.048], [-2.007, 1.158, 4.506], [-12.04, -2.317, 4.506], [0.0, 4.634, 4.506], [-8.027, 4.634, 4.506], [-10.033, 1.158, 4.506], [-4.013, 4.634, 4.506], [-6.02, 1.158, 4.506], [0.0, 2.317, 5.325], [-10.033, -1.158, 5.325], [-12.04, 2.317, 5.325], [-6.02, -1.158, 5.325], [-8.027, 2.317, 5.325], [-2.007, 5.793, 5.325], [-4.013, 2.317, 5.325], [-10.029, -1.15, 7.764], [-6.04, -1.157, 7.791], [-8.029, 2.311, 7.786], [-2.007, 5.786, 7.799], [-4.025, 2.359, 7.803], [-12.052, 2.314, 7.795], [-14.043, -1.165, 7.804], [-4.02, 0.026, 8.541], [-10.038, 3.483, 8.549], [-8.044, -0.009, 8.616], [-14.06, 3.468, 8.616], [-6.049, 3.483, 8.648], [-12.025, -0.017, 8.608], [-1.99, 3.463, 8.662], [-4.068, -0.035, 10.996], [-10.038, 3.522, 11.008], [-8.056, -0.089, 11.089], [-0.083, -0.003, 11.08], [-6.168, 3.475, 11.143], [-11.946, -0.045, 11.111], [-2.145, 3.372, 11.165], [-6.106, 1.148, 11.876], [-9.956, 1.232, 11.904], [-13.947, 1.165, 11.863], [-4.157, 4.632, 11.876], [-12.076, -2.476, 12.002], [-8.11, 4.61, 12.11], [-2.058, 1.027, 12.11], [-11.885, 2.171, 13.406], [-0.973, 3.098, 13.442], [-4.368, 0.517, 13.574], [-12.219, -0.637, 13.715], [-2.774, 5.159, 13.854], [-8.954, 2.551, 13.936], [-5.57, 4.846, 14.11], [-8.515, -1.573, 14.43], [-6.878, 0.614, 14.701], [-1.838, 0.708, 14.615], [-0.146, 5.4, 14.972], [-10.991, 4.229, 15.039], [-3.692, 2.835, 15.055], [-10.337, 0.627, 15.34], [-13.981, -1.32, 15.925], [-7.157, 3.554, 15.975], [-3.839, -0.736, 16.15], [-12.281, 3.01, 18.045], [-8.758, -1.21, 17.995], [-1.827, 3.998, 18.035], [-5.35, 1.506, 18.042], [-12.442, -0.229, 18.93], [-8.995, 2.363, 18.948], [-1.938, 0.592, 18.913], [-5.416, 4.919, 19.032], [-0.171, 5.5, 19.892], [-10.71, -2.306, 19.794], [-3.65, 2.872, 19.935], [-7.221, 0.318, 19.904], [-11.368, 1.899, 20.56], [-7.864, 4.515, 20.461], [-0.812, 2.748, 20.449], [-4.382, 0.19, 20.425], [-13.085, -2.774, 21.401], [-9.635, -0.177, 21.427], [-2.614, 5.094, 21.327], [-6.094, 2.472, 21.444], [-13.32, 0.802, 22.356], [-9.799, 3.536, 22.311], [-2.68, 1.554, 22.317], [-6.207, -0.94, 22.32]]}}], "notes_on_the_results": {"notes": ["at hole barriers under 0.02 eV the Fermi level is inside r²SCAN's own valence band, whose holes may hold the barrier up", "the search could add or remove atoms at the chemical potentials given, as if from a reservoir, and the interface energy includes what that gained; had the two crystals been their only source, with pure elements left over, the same cells would give 0.64 J/m², or less if those elements reacted in turn"]}, "run_times": ["structure search with the learned potential PET-MAD, 6 runs (162 to 200 atoms): 592 to 922 s each on 16 vCPUs (AMD EPYC, Intel Xeon).", "r²SCAN relaxation in our DFT code (162 atoms): 577 s on 16 vCPUs (AMD EPYC).", "r²SCAN single point in our DFT code (162 atoms): 815 s on 60 vCPUs (Intel Xeon).", "r²SCAN relaxation in our DFT code, 3 runs (170 to 189 atoms): 219 to 275 s each on 60 vCPUs (AMD EPYC).", "r²SCAN single point in our DFT code, 3 runs (170 to 189 atoms): 178 to 208 s each on 60 vCPUs (AMD EPYC)."]}